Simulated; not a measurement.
{"formula": "Hf2ZrNiPd3As4", "space_group": "Pm", "property": "band gap", "method": {"name": "HSE06, without phonons or spin–orbit coupling, but for the values that name the coupling", "program": "dft", "known_error": "In our tests HSE06 closed several narrow gaps, of up to 0.3 eV, and an optical one of 0.75 eV. A zero can also be false where the real crystal has a lower symmetry."}, "values": {"band_gap_eV": 0.0, "band_gap_with_spin_orbit_eV": 0.0}, "structure": {"cell": {"a": 6.611, "b": 3.879, "c": 7.513, "beta": 90.32}, "sites": [["Hf", "1a", 0, 0, 0], ["Hf", "1b", 0.0744, 0.5, 0.6192], ["Zr", "1a", 0.5112, 0, 0.138], ["Ni", "1a", 0.9177, 0, 0.369], ["Pd", "1a", 0.4053, 0, 0.7518], ["Pd", "1b", 0.1679, 0.5, 0.2511], ["Pd", "1b", 0.7038, 0.5, 0.8794], ["As", "1a", 0.3053, 0, 0.4374], ["As", "1a", 0.7961, 0, 0.6702], ["As", "1b", 0.2896, 0.5, 0.9374], ["As", "1b", 0.7816, 0.5, 0.2222]], "relaxed_in": "r²SCAN", "starting_structure": "a calculated one from the Open Quantum Materials Database"}, "ground_state": {"method": "r²SCAN", "program": "dft", "energy_above_hull_meV_per_atom": 15, "band_gap_eV": 0.0, "band_gap_with_spin_orbit_eV": 0.0, "magnetic_order": "none"}, "notes_on_the_results": {"notes": ["The valence and conduction bands overlap, by at least 0.35 eV.", "When HSE06 is made self-consistent with spin–orbit coupling, any gap is still under 0.05 eV."]}, "run_times": {"this_property": ["HSE06 single point with band energies (11 atoms, 72 k-points, bands at 14 k-points): 6.6 min on 16 vCPUs (AMD EPYC).", "HSE06+SOC single point with band energies (11 atoms, 72 k-points, bands at 3 k-points): 18 min on 32 vCPUs (AMD EPYC).", "Together these used 11 vCPU-hours."]}}